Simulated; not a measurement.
{"formula": "Fe5Pd5Pt2", "space_group": "C2/m", "property": "magnetic ground state among collinear orders", "method": {"name": "r²SCAN", "program": "dft", "known_error": "On metals of V to Ni other than oxides and halides in our tests, it told rightly whether a magnet has a net moment or is an antiferromagnet in 82 of 96, made strong magnets' net moments 14% too large on average, and gave moments to 13 of 22 that have no magnetic order. Its competing phases and elements may have used any of our builds. Put on one zero, their energies agreed within 0.13 meV per atom in nine of ten, but about one magnetic run in fifty ended in another state."}, "notes": ["The moments are spins alone, and a site's is that within a sphere whose radius is about 0.4 of its atom's shortest bond.", "A label such as Fe1 counts that element's sites, in the structure's order.", "The values with spin–orbit coupling rest on a further run, with no atom moved and the spins started along c. All the others leave it out.", "Moments that are too large can reverse the polarisation's sign, as they do in iron.", "r²SCAN puts the magnetic metals Cr, Fe and Co too low in energy beside many of their compounds, so one that has been made can seem unstable, most of all where that element is among its competing phases.", "In our tests r²SCAN made most magnetic metals' net moments too large, a few by over half. A weak moment can be several times too large, and even a large one may not be real."], "caution": "Some of these results are doubtful; see the notes after them.", "structure": {"cell": {"a": 12.401, "b": 4.4, "c": 7.26, "beta": 121.1}, "sites": [["Fe", "2a", 0, 0, 0], ["Fe", "4i", 0.0776, 0, 0.3876], ["Fe", "4i", 0.2389, 0, 0.2108], ["Pd", "2d", 0, 0.5, 0.5], ["Pd", "4i", 0.3207, 0, 0.6309], ["Pd", "4i", 0.4157, 0, 0.0701], ["Pt", "4i", 0.1581, 0, 0.7935]], "relaxed_in": "r²SCAN", "starting_structure": "a calculated one from the Alexandria database"}, "values": {"magnetic_order": "ferromagnetic", "kind_of_order_is_decided_in_this_method": true, "net_moment_μB_per_formula_unit": 18.15, "magnetisation_T": 1.25, "site_moments_μB": {"Fe1": 3.07, "Fe2": 3.3, "Fe3": 3.35, "Pd1": 0.29, "Pd2": 0.38, "Pd3": 0.22, "Pt": 0.4}, "spin_polarisation_at_fermi_level_percent": -56, "with_spin_orbit": {"sizes_of_spin_moments_μB": {"Fe": {"from": 3.07, "to": 3.35}, "Pd": {"from": 0.22, "to": 0.38}, "Pt": 0.4}, "net_spin_moment_μB_per_formula_unit": 18.14}, "without_it_on_the_same_k_points": {"sizes_of_spin_moments_μB": {"Fe": {"from": 3.08, "to": 3.36}, "Pd": {"from": 0.23, "to": 0.38}, "Pt": 0.4}, "net_spin_moment_μB_per_formula_unit": 18.22}, "list_of_orders": [{"order": "parallel spins", "energy_meV_per_magnetic_atom": 0}, {"order": "spins opposed in none of the Fe1–Fe2 pairs at 2.46 Å, all of the Fe2–Fe2 pairs at 3.10 Å and none of the Fe2–Fe3 pairs at 3.42 Å", "energy_meV_per_magnetic_atom": 35}, {"order": "spins opposed in none of the Fe1–Fe2 pairs at 2.46 Å, all of the Fe2–Fe2 pairs at 3.10 Å and all of the Fe2–Fe3 pairs at 3.42 Å", "energy_meV_per_magnetic_atom": 67}, {"order": "spins opposed in all of the Fe1–Fe2 pairs at 2.46 Å, all of the Fe2–Fe2 pairs at 3.10 Å and none of the Fe2–Fe3 pairs at 3.42 Å", "energy_meV_per_magnetic_atom": 171}]}, "ground_state": {"method": "r²SCAN", "program": "dft", "energy_above_hull_meV_per_atom": 64}, "notes_on_the_results": {"notes": ["By their coarse meshes of k-points, the list's energies can be several meV off.", "The polarisation is averaged over about 0.1 eV, and is negative since it favours the minority spin.", "This is the lowest state found from 30 collinear starts. The list's distances and energies, per Fe, are from rougher runs with fewer k-points, on the structure relaxed from parallel spins. With the two compared states relaxed and with the full k-points, the best other state lies 31 meV per Fe higher. The list leaves out further states, from +85 up."]}}